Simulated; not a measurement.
{"title": "On β-ZrF₄(-111), one Zr atom takes 3 HCOO in exchange for the surface's halide", "sort": "ligand exchange", "process": "A model of a step in thermal atomic layer etching. Materials and reagents are varied systematically, so this pair needn't be a known or workable etch.", "surface": "β-ZrF₄(-111). The reacting atom is one of the top Zr atoms, chosen for its low coordination. It starts with 6 F as neighbours, of which 1 F is terminal.", "notation": "Each energy is that of its equation's right side less the left, so it's negative where energy is released. What isn't in square brackets is a gas.", "series": [{"series": "On fluorides and fluorinated surfaces, a metal atom takes 3 HCOO in exchange for the surface's halide", "what_changes": "the surface", "here": "β-ZrF₄(-111)"}, {"series": "On surfaces of ZrF₄, a metal atom takes 3 HCOO in exchange for the surface's halide", "what_changes": "the face or the site", "here": "β-ZrF₄(-111)"}, {"series": "On β-ZrF₄(-111), one Zr atom takes 3 of an anionic ligand in exchange for the surface's halide", "what_changes": "the ligand", "here": "HCOO"}, {"series": "On β-ZrF₄(-111), one Zr atom takes one HCOO after another", "what_changes": "their number", "here": 3}], "method": {"slab": "The slab was cut from the crystal, at r²SCAN+rVV10's lattice, as a stoichiometric and nonpolar one whose ending the learned potential PET-MAD chose. Both its sides were relaxed in r²SCAN+rVV10 before its lowest atoms were held. For this record DFT relaxed all but the 40 held atoms of the slab's 135 (Zr₂₇F₁₀₈), in a periodic cell of 12.59 by 15.35 Å at 112° (1.80 nm²) that is 30 Å high.", "dft": "Plane-wave PAW DFT in our DFT code, with a cutoff of 570 eV (around which the plane waves fade out), the Γ point alone, Gaussian smearing of 0.02 eV and a dipole correction. Each gas is one molecule in a box, at the same cutoff. Structures were converged on r²SCAN+rVV10's own forces, to 0.03 eV/Å unless a doubt says otherwise, by our optimiser, in which a learned potential only chooses the next point. Each energy is then a single point with a search for lower electronic states, magnetic ones included. The values in HSE06-D3(BJ), rev-vdW-DF2, RPBE and ωB97M-V are such single points on r²SCAN+rVV10's structures, and not those methods' own minima or saddles. RPBE has no dispersion term, so can put a state that dispersion binds, as it does a large adsorbed molecule, far too high.", "search": "Each changed surface was searched with the potential PET-MAD-S 1.6, learned from r²SCAN without spin, with D3(BJ) added, in 432 to 528 relaxations from random starts, short hot dynamics, ligands placed anew and hops of anions. Only forms in which every ligand is whole and bonded to the reacting atom, and no other metal atom has moved by over 1.6 Å, were counted. Those counts include a deeper search, from new starts and with more moves of anions, for the surface with 2 HCOO on its Zr atom and 2 F fewer, the surface with 3 HCOO on its Zr atom and 3 F fewer and the surface without its Zr atom and 4 F. The vacancy was also searched without the limit on moves, which gained 0.1 eV at most. More starts were then made from these states' forms and their relatives' (with other ligands, or more or fewer, on this slab or a like one), and most were first relaxed and ranked with a second learned potential. Such a start led DFT to the given form of [the surface with 2 HCOO on its Zr atom and 2 F fewer] and [the surface with 3 HCOO on its Zr atom and 3 F fewer]. This record's counts and times leave out that ranking, and the starts that weren't kept. Molecules' shapes and spins were searched with the learned potential OrbMol-v2. DFT relaxed the lowest one or few of each, and its own lowest is given. A lower form may exist.", "crystal": "The bulk crystal is ZrF₄ in the space group C2/c, relaxed in r²SCAN+rVV10, with a 3×3×4 mesh of k-points."}, "known_errors": ["This sort missed our check against the temperatures at which chlorosilanes and TiCl₄ begin to etch fluoride powders, which tests only an order. Over 17 cases, the energy of an atom's whole removal from one flat face in r²SCAN+rVV10 put 28 of 38 like pairs (74%) in the measured order, where the mark was 75% and chance gives 50%. Those cases rest on seven slabs, and no other ligand or sort of surface was tested.", "A search with twice the effort and another seed led DFT to a form of one of the changed surfaces over 0.1 eV lower in 11 of 46 repeated cases (by up to 1.33 eV). Those repeats were made without any deeper search. On halides, slabs with 1.5 to 2.1 times the atoms changed 12 cases' energies by 0.076 eV on average (2.1% of their mean size), and by at most 0.22. VASP, on the same structures and where it found the same total moments, changed 26 cases' energies by 0.035 eV on average (1.3% of their mean size), and by at most 0.18. A finer k-mesh changed 24 cases' energies by 0.007 eV on average (0.2% of their mean size), and by at most 0.08.", "With two or more ligands on the atom, one search alone can miss a far lower form. ", "Molecules and crystals passed our check of the changes between like cases, against measured or tabulated enthalpies, which include the vibrations that these energies lack. r²SCAN+rVV10's mean errors, with their shares of the enthalpies' mean size, were 0.17 eV (5%) for 19 sublimations of halides, 0.10 eV (9%) for 13 gaseous dimers and adducts, 0.31 eV (33%) for 9 gas reactions that each exchange two to four F for Cl (half of it from InF₃ alone) and 0.33 eV (35%) for 4 reactions that form gaseous acetylacetonates. In the first two groups its values mostly lie above the enthalpies. On r²SCAN+rVV10's structures the four shares were 4, 8, 50 and 52% in HSE06-D3(BJ); 11, 10, 39 and 46% in rev-vdW-DF2; 43, 42, 41 and 53% in RPBE; 4, 5, 35 and 24% in ωB97M-V.", "Energies are electronic ones, extrapolated to no smearing, with no zero-point, thermal or entropy terms and no spin–orbit coupling. They hold for this slab and coverage, and the slab's size wasn't varied for this case.", "These are differences between minima. No barrier was calculated, nor any decomposition of the ligands, and each gas is the one written molecule, though some would condense or form larger ones."], "values": [{"quantity": "energy to take up the last ligand from its acid", "definition": "[the surface with 2 HCOO on its Zr atom and 2 F fewer] + HCOOH → [the surface with 3 HCOO on its Zr atom and 3 F fewer] + HF", "eV": {"r²SCAN+rVV10": -0.05, "HSE06-D3(BJ)": 0.1, "ωB97M-V": -0.1}}, {"quantity": "energy for the atom to leave with its ligands", "definition": "[the surface with 3 HCOO on its Zr atom and 3 F fewer] → [the surface without its Zr atom and 4 F] + ZrF(HCOO)₃", "eV": {"r²SCAN+rVV10": 3.3, "HSE06-D3(BJ)": 2.93, "rev-vdW-DF2": 2.41, "RPBE": -0.07, "ωB97M-V": 3.34}, "agreement": "The 4 methods with dispersion agree on the sign, and span 0.93 eV, or 28% of r²SCAN+rVV10's value. RPBE, without dispersion, has the opposite sign to r²SCAN+rVV10."}, {"quantity": "energy for the atom to leave as its plain halide", "definition": "[the starting surface] → [the surface without its Zr atom and 4 F] + ZrF₄", "eV": {"r²SCAN+rVV10": 2.75, "HSE06-D3(BJ)": 2.41, "rev-vdW-DF2": 2.02, "RPBE": 0.52, "ωB97M-V": 2.74}, "agreement": "The 4 methods with dispersion agree on the sign, and span 0.73 eV, or 27% of r²SCAN+rVV10's value. RPBE, without dispersion, has the same sign as r²SCAN+rVV10."}, {"quantity": "energy of the whole removal from this site", "definition": "[the starting surface] + 3 HCOOH → [the surface without its Zr atom and 4 F] + ZrF(HCOO)₃ + 3 HF", "eV": {"r²SCAN+rVV10": 3.24, "HSE06-D3(BJ)": 3.02, "rev-vdW-DF2": 2.75, "RPBE": 1.82, "ωB97M-V": 3.2}, "agreement": "The 4 methods with dispersion agree on the sign, and span 0.49 eV, or 15% of r²SCAN+rVV10's value. RPBE, without dispersion, has the same sign as r²SCAN+rVV10."}, {"quantity": "energy of the whole removal from the bulk crystal", "definition": "[one Zr atom's share of the bulk crystal] + 3 HCOOH → ZrF(HCOO)₃ + 3 HF", "eV": {"r²SCAN+rVV10": 3.09, "HSE06-D3(BJ)": 2.89, "rev-vdW-DF2": 2.61, "RPBE": 1.67, "ωB97M-V": 3.08}, "agreement": "The 4 methods with dispersion agree on the sign, and span 0.48 eV, or 16% of r²SCAN+rVV10's value. RPBE, without dispersion, has the same sign as r²SCAN+rVV10."}], "states": {"about": "All of these are r²SCAN+rVV10's, unless a key names another method. An atom's number is its place in the cell, and a bonded neighbour is any atom within about 1.3 times the sum of the covalent radii. A slab's gap and edges are those of the whole thin slab at its k-points, surface states and underside included, so they aren't the material's own. Where a molecule has no bound empty level, its LUMO is a state of its box. The dipole is the whole cell's, and is positive where its positive end is on top. Numbers differ from state to state. Positions are those of the reacting atom, its ligands and their bonded neighbours, or of the atoms around a vacancy, with the vacuum along +z.", "each": [{"state": "the starting surface", "formula": "Zr₂₇F₁₀₈", "bonded_neighbours_Å": {"Zr17": "F112 1.88, F49 1.99, F70 2.06, F61 2.09, F73 2.10, F77 2.11"}, "bonds_that_tie_it_to_the_surface_Å": {"Zr17": [1.99, 2.06, 2.09, 2.1, 2.11]}, "bader_charges_e": {"Zr17": 2.89}, "gap_eV": {"r²SCAN+rVV10": 5.53, "HSE06-D3(BJ)": 7.02}, "band_edges_from_the_vacuum_eV": {"r²SCAN+rVV10": {"highest_filled": -10.1, "lowest_empty": -4.57}, "HSE06-D3(BJ)": {"highest_filled": -11.23, "lowest_empty": -4.21}}, "dipole_e_Å": 0.5, "positions_Å": "Zr17 1.14 2.70 14.74; F49 -0.49 1.56 14.67; F61 -0.09 4.36 14.44; F70 2.49 1.14 14.52; F73 2.74 4.02 14.41; F77 0.91 2.79 12.64; F112 1.22 2.90 16.60"}, {"state": "the surface with 2 HCOO on its Zr atom and 2 F fewer", "formula": "Zr₂₇C₂H₂O₄F₁₀₆", "other_starts_relaxed_by_dft_lie_higher_by_eV": [0.1, 0.13, 0.14, 0.22], "bonded_neighbours_Å": {"Zr17": "F49 1.90, F70 2.08, F77 2.10, F73 2.14, F61 2.15, O136 2.13, O138 2.20"}, "bonds_that_tie_it_to_the_surface_Å": {"Zr17": [2.08, 2.1, 2.14, 2.15]}, "ligands'_bonds_to_metal_atoms_Å": ["HCOO: O134–Zr14 2.19, O136–Zr17 2.13", "HCOO: O138–Zr17 2.20, O140–Zr10 2.10"], "rise_from_its_starting_place_Å": 0.1, "bader_charges_e": {"Zr17": 2.87, "O134": -1.24, "O136": -1.26, "O138": -1.25, "O140": -1.25, "sum over the ligands": -1.32}, "gap_eV": {"r²SCAN+rVV10": 4.55, "HSE06-D3(BJ)": 5.86}, "dipole_e_Å": 1.32}, {"state": "the surface with 3 HCOO on its Zr atom and 3 F fewer", "formula": "Zr₂₇C₃H₃O₆F₁₀₅", "other_starts_relaxed_by_dft_lie_higher_by_eV": [0.05, 0.1, 0.2, 0.22], "bonded_neighbours_Å": {"Zr17": "F69 2.05, F72 2.06, F76 2.09, F60 2.12, O139 2.16, O135 2.18, O141 2.21, O137 2.68, C138 2.79"}, "bonds_that_tie_it_to_the_surface_Å": {"Zr17": [2.05, 2.06, 2.09, 2.12]}, "ligands'_bonds_to_metal_atoms_Å": ["HCOO: O133–Zr14 2.17, O135–Zr17 2.18", "HCOO: O137–Zr5 2.29, O137–Zr17 2.68, O139–Zr17 2.16", "HCOO: O141–Zr17 2.21, O143–Zr10 2.09"], "bader_charges_e": {"Zr17": 2.87, "O133": -1.24, "O135": -1.26, "O137": -1.26, "O139": -1.23, "O141": -1.24, "O143": -1.25, "sum over the ligands": -1.97}, "gap_eV": {"r²SCAN+rVV10": 4.52, "HSE06-D3(BJ)": 5.81}, "band_edges_from_the_vacuum_eV": {"r²SCAN+rVV10": {"highest_filled": -8.32, "lowest_empty": -3.8}, "HSE06-D3(BJ)": {"highest_filled": -9.21, "lowest_empty": -3.4}}, "dipole_e_Å": 1.47, "positions_Å": "Zr5 -2.77 0.65 13.86; Zr10 4.10 5.80 13.93; Zr14 4.03 0.11 13.65; Zr17 1.37 2.91 14.86; F60 -0.20 4.29 14.50; F69 2.17 1.14 14.21; F72 2.92 4.04 14.11; F76 0.83 2.78 12.85; O133 4.04 0.46 15.79; C134 3.69 1.40 16.53; O135 3.00 2.42 16.23; H136 4.03 1.34 17.58; O137 -0.86 1.43 14.87; C138 -0.67 1.48 16.12; O139 0.35 2.08 16.57; H140 -1.38 1.03 16.81; O141 1.56 4.60 16.28; C142 2.38 5.47 16.58; O143 3.38 5.86 15.89; H144 2.25 5.98 17.54"}, {"state": "HCOOH", "formula": "CH₂O₂", "bonded_neighbours_Å": {"H1": "O2 0.97"}, "bader_charges_e": {"H1": 0.59, "O4": -1.21}}, {"state": "HF", "formula": "HF", "bonded_neighbours_Å": {"H1": "F2 0.92"}, "bader_charges_e": {"H1": 0.72, "F2": -0.72}}, {"state": "the surface without its Zr atom and 4 F", "formula": "Zr₂₆F₁₀₄", "other_starts_relaxed_by_dft_lie_higher_by_eV": [0.15, 0.15, 0.18, 0.33], "bonded_neighbours_Å": {"F58": "Zr11 1.89", "F73": "Zr9 2.07, Zr12 2.27", "F67": "Zr14 1.88", "F107": "Zr10 1.88", "Zr11": "F58 1.89, F71 2.02, F105 2.02, F70 2.05, F44 2.08, F59 2.09", "Zr10": "F107 1.88, F55 2.07, F75 2.08, F56 2.09, F57 2.11, F52 2.13, F110 2.28", "Zr5": "F113 1.87, F95 1.99, F102 2.05, F40 2.07, F38 2.07, F94 2.14", "Zr12": "8 F at 2.07 to 2.27"}, "gap_eV": {"r²SCAN+rVV10": 5.57, "HSE06-D3(BJ)": 7.06}, "dipole_e_Å": 0.59, "positions_Å": "Zr5 -2.68 0.66 13.76; Zr10 4.08 5.87 13.94; Zr11 -1.80 5.21 13.11; Zr12 3.36 3.15 10.77; F58 -1.34 3.99 14.48; F67 3.82 1.12 14.95; F73 1.38 3.25 11.87; F107 3.25 5.22 15.50"}, {"state": "ZrF(HCOO)₃", "formula": "ZrC₃H₃O₆F", "other_starts_relaxed_by_dft_lie_higher_by_eV": [0.06], "bonded_neighbours_Å": {"Zr1": "F2 1.89, O13 2.18, O5 2.18, O7 2.19, O3 2.24, O9 2.24, O11 2.24, C8 2.56, C4 2.56, C12 2.56"}, "bader_charges_e": {"Zr1": 2.72, "F2": -0.68, "O3": -1.23, "O5": -1.23, "O7": -1.22, "O9": -1.25, "O11": -1.23, "O13": -1.23}, "homo_lumo_gap_eV": {"r²SCAN+rVV10": 5.37, "HSE06-D3(BJ)": 6.74}, "positions_Å": "Zr1 8.99 8.61 8.34; F2 9.87 7.49 7.10; O3 8.38 6.92 9.68; C4 7.21 6.97 9.19; O5 6.94 7.85 8.32; H6 6.44 6.26 9.52; O7 10.56 8.71 9.86; C8 9.85 9.46 10.59; O9 8.70 9.81 10.22; H10 10.25 9.82 11.55; O11 10.07 10.46 7.68; C12 9.05 10.81 7.03; O13 8.01 10.08 7.06; H14 9.05 11.73 6.44"}, {"state": "ZrF₄", "formula": "ZrF₄", "bonded_neighbours_Å": {"Zr1": "F5 1.90, F3 1.90, F2 1.90, F4 1.90"}, "bader_charges_e": {"Zr1": 2.75, "F5": -0.69}}]}, "run_times": ["r²SCAN+rVV10 relaxation in our DFT code, with the learned potential PET-MAD choosing the steps, 23 runs (130 to 144 atoms): 48 to 271 s each on 16 vCPUs (AMD EPYC, AMD EPYC 9755, Intel Xeon).", "r²SCAN+rVV10 single point in our DFT code, with a search for lower electronic states, 23 runs (130 to 144 atoms): 89 to 677 s each on 16 vCPUs (AMD EPYC, AMD EPYC 9755, Intel Xeon, Intel Xeon 6975P-C).", "search for low forms with the learned potential PET-MAD and D3(BJ), 9 runs (130 to 144 atoms): 2,053 to 5,730 s each on 16 vCPUs (AMD EPYC, Intel Xeon).", "search for low forms with the learned potential PET-MAD and D3(BJ) (135 atoms): 2,997 s on 32 vCPUs (AMD EPYC).", "rev-vdW-DF2 single point in our DFT code, with a search for lower electronic states, 5 runs (130 to 144 atoms): 48 to 189 s each on 16 vCPUs (AMD EPYC, AMD EPYC 9755).", "RPBE single point in our DFT code, with a search for lower electronic states, 5 runs (130 to 144 atoms): 39 to 127 s each on 16 vCPUs (AMD EPYC, AMD EPYC 9755).", "HSE06-D3(BJ) single point in our DFT code, with a search for lower electronic states, 3 runs (130 to 135 atoms): 20 to 23 s each on one H200.", "ωB97M-V single point in our DFT code, with a search for lower electronic states, 3 runs (135 to 144 atoms): 58 to 85 s each on one H100.", "HSE06-D3(BJ) single point in our DFT code, with a search for lower electronic states, 2 runs (141 to 144 atoms): 22 to 23 s each on one H100.", "search for a molecule's low forms with the learned potential OrbMol-v2, 4 runs (2 to 14 atoms): 11 to 31 s each on 8 vCPUs (AMD EPYC, Intel Xeon).", "r²SCAN+rVV10 relaxation of a molecule in our DFT code, with the learned potential OrbMol-v2 choosing the steps, 5 runs (2 to 14 atoms): 12 to 46 s each on 16 vCPUs (AMD EPYC, Intel Xeon).", "r²SCAN+rVV10 single point of a molecule in our DFT code, with a search for lower electronic states, 3 runs (2 to 5 atoms): 32 to 44 s each on 8 vCPUs (AMD EPYC).", "rev-vdW-DF2 single point of a molecule in our DFT code, with a search for lower electronic states, 3 runs (2 to 5 atoms): 18 to 21 s each on 8 vCPUs (AMD EPYC).", "RPBE single point of a molecule in our DFT code, with a search for lower electronic states, 3 runs (2 to 5 atoms): 9 to 13 s each on 8 vCPUs (AMD EPYC).", "HSE06-D3(BJ) single point of a molecule in our DFT code, with a search for lower electronic states, 2 runs (2 to 5 atoms): 19 to 28 s each on 8 vCPUs (AMD EPYC).", "ωB97M-V single point of a molecule in our DFT code, with a search for lower electronic states, 2 runs (2 to 5 atoms): 66 to 72 s each on 8 vCPUs (AMD EPYC).", "ωB97M-V single point in our DFT code, with a search for lower electronic states, 2 runs (130 atoms): 57 to 63 s each on one H200.", "r²SCAN+rVV10 single point of a molecule in our DFT code, with a search for lower electronic states, 2 runs (14 atoms): 77 to 153 s each on 16 vCPUs (AMD EPYC, Intel Xeon).", "rev-vdW-DF2 single point of a molecule in our DFT code, with a search for lower electronic states (14 atoms): 33 s on 16 vCPUs (Intel Xeon).", "RPBE single point of a molecule in our DFT code, with a search for lower electronic states (14 atoms): 18 s on 16 vCPUs (Intel Xeon).", "HSE06-D3(BJ) single point of a molecule in our DFT code, with a search for lower electronic states (14 atoms): 43 s on 16 vCPUs (AMD EPYC).", "ωB97M-V single point of a molecule in our DFT code, with a search for lower electronic states (14 atoms): 216 s on 16 vCPUs (Intel Xeon).", "HSE06-D3(BJ) single point of a molecule in our DFT code, with a search for lower electronic states (5 atoms): 12 s on one H200.", "ωB97M-V single point of a molecule in our DFT code, with a search for lower electronic states (5 atoms): 14 s on one H200.", "r²SCAN+rVV10 single point of the bulk crystal in our DFT code, with a search for lower electronic states (30 atoms): 18 s on 16 vCPUs (AMD EPYC).", "rev-vdW-DF2 single point of the bulk crystal in our DFT code, with a search for lower electronic states (30 atoms): 11 s on 16 vCPUs (AMD EPYC).", "RPBE single point of the bulk crystal in our DFT code, with a search for lower electronic states (30 atoms): 10 s on 16 vCPUs (AMD EPYC).", "HSE06-D3(BJ) single point of the bulk crystal in our DFT code, with a search for lower electronic states (30 atoms): 23 s on one H200.", "ωB97M-V single point of the bulk crystal in our DFT code, with a search for lower electronic states (30 atoms): 36 s on one H200."]}